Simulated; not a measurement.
{"formula": "Fe2(NH3)10OCl4·8NH3", "space_group": "P-1", "property": "band gap and magnetic moments under pressure", "method": {"name": "r²SCAN+U+rVV10 (U = 2.5 eV on Fe), from cells of slightly less and more volume with the shape and atoms relaxed, at 0 K", "program": "dft", "known_error": "In our tests of r²SCAN on nine mostly stiff crystals without moments, the gap's dE/d ln V was on average 1.0 eV from the measured one and its dE/dP 7 meV per GPa, though a soft crystal's error per GPa can be many times that, and those tests say nothing of a magnet's slopes."}, "notes": ["Its molecules, chains or layers are only weakly bound to one another, so the modulus, and any slope per GPa, is rough.", "The remaining notes are on the crystal's structure and ground state.", "In our tests on oxides, the gap in r²SCAN with a U missed measured ones by 0.5 eV on average, and was about as often too wide as too narrow.", "r²SCAN+U+rVV10 can choose the wrong magnetic order, or give one to a crystal that really has none."], "caution": "Some of these results are doubtful; see the notes after them.", "structure": {"cell": {"a": 8.402, "b": 9.197, "c": 10.496, "alpha": 112.99, "beta": 105.94, "gamma": 93.1}, "sites": [["Fe", "2i", 0.1252, 0.1292, 0.9574], ["O", "1a", 0, 0, 0], ["N", "2i", 0.0171, 0.3374, 0.6353], ["N", "2i", 0.085, 0.8192, 0.1814], ["N", "2i", 0.1353, 0.3433, 0.1463], ["N", "2i", 0.1406, 0.9265, 0.7705], ["N", "2i", 0.2843, 0.2777, 0.8971], ["N", "2i", 0.3156, 0.6097, 0.5608], ["N", "2i", 0.3507, 0.9727, 0.5948], ["N", "2i", 0.3609, 0.0979, 0.0906], ["N", "2i", 0.4362, 0.5893, 0.2352], ["H", "2i", 0.0222, 0.38, 0.1332], ["H", "2i", 0.0212, 0.879, 0.6992], ["H", "2i", 0.0559, 0.7625, 0.242], ["H", "2i", 0.0869, 0.6407, 0.4281], ["H", "2i", 0.081, 0.2778, 0.5672], ["H", "2i", 0.0933, 0.446, 0.7025], ["H", "2i", 0.161, 0.9274, 0.2529], ["H", "2i", 0.154, 0.7546, 0.1208], ["H", "2i", 0.1545, 0.3104, 0.231], ["H", "2i", 0.179, 0.8412, 0.8054], ["H", "2i", 0.2172, 0.9449, 0.7145], ["H", "2i", 0.2306, 0.4391, 0.1792], ["H", "2i", 0.2541, 0.3872, 0.9096], ["H", "2i", 0.2749, 0.2177, 0.79], ["H", "2i", 0.2935, 0.8588, 0.521], ["H", "2i", 0.3028, 0.4878, 0.5125], ["H", "2i", 0.3121, 0.6373, 0.6637], ["H", "2i", 0.3295, 0.0441, 0.5404], ["H", "2i", 0.3543, 0.1352, 0.1942], ["H", "2i", 0.364, 0.978, 0.0543], ["H", "2i", 0.4092, 0.2988, 0.9546], ["H", "2i", 0.4181, 0.6599, 0.1802], ["H", "2i", 0.4345, 0.6543, 0.5715], ["H", "2i", 0.4708, 0.1569, 0.0965], ["H", "2i", 0.4899, 0.6627, 0.3433], ["H", "2i", 0.4759, 0.9692, 0.6202], ["H", "2i", 0.4746, 0.4742, 0.7952], ["Cl", "2i", 0.2803, 0.2005, 0.4049], ["Cl", "2i", 0.3012, 0.6799, 0.9281]], "relaxed_in": "r²SCAN+U+rVV10 (U = 2.5 eV on Fe)", "starting_structure": "a calculated one from the Materials Project"}, "values": {"gap_slope_with_pressure_meV_per_GPa": -39.9, "gap_slope_with_log_volume_eV": 0.58, "least_direct_gap_slope_with_log_volume_eV": 0.57, "log_moment_slope_with_log_volume": 0.0, "hydrostatic_bulk_modulus_GPa": 14.4}, "ground_state": {"method": "r²SCAN+U+rVV10", "program": "dft", "energy_above_hull_meV_per_atom": 0, "band_gap_eV": 3.06, "magnetic_order": "antiferromagnetic"}, "notes_on_the_results": {"notes": ["With 2% less and more volume (steps of 0.02 in ln V), and the shape and atoms relaxed, in the same magnetic order, the pressure changes by +0.31 and −0.27 GPa, which is a bulk modulus of 14.4 GPa. Each 1% of volume changes a by 0.24%, b by 0.48% and c by 0.25%, and the angles too.", "The r²SCAN+U+rVV10 gap changes by −12 meV when squeezed and by +11 meV when stretched, so dE/d ln V is 0.58 eV and dE/dP is −39.9 meV per GPa.", "The gap stays direct, so the least direct gap has nearly the same slope.", "The integral of the spin density's size, which is 0.12 μB per atom, changes by 0.00% when squeezed and by 0.00% when stretched, so d ln m/d ln V is 0.00.", "A slope of under 1 eV in the volume is within the method's error, so even its sign is unsure.", "The remaining notes are on the crystal's structure and ground state.", "The lowest calculated mixture of competing phases rests on the fitted energy of Fe, with which that metal's compounds are usually off by 0.1 eV for each of its atoms, and seldom by over 0.3. Alloys and other metal-rich compounds of Fe are left out in r²SCAN+U+rVV10, and one of them might lower the mixture."]}, "run_times": {"this_property": ["r²SCAN+U+rVV10 relaxation in a fixed cell, 11 runs (79 atoms, 64 k-points, spin-polarised): from 2.1 min (3 steps) to 11 min (7 steps) on 16 vCPUs, summing to 77 min.", "r²SCAN+U+rVV10 single point with band energies, 3 runs (79 atoms, 64 k-points, bands at 64 k-points, spin-polarised): 2.6 to 5.1 min each on 16 vCPUs (Intel Xeon), summing to 11 min.", "Together these used 23 vCPU-hours."]}}